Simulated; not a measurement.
{"formula": "CaRhZn2", "space_group": "Cmcm", "property": "relaxed structure and formation energy", "method": {"name": "r²SCAN", "program": "dft", "known_error": "On alloys and other crystals with few anions or none in our tests, it missed measured formation enthalpies by 0.05 eV per atom and volumes by 1.5% on average. Its competing phases and elements may have used any of our builds. Put on one zero, their energies agreed within 0.13 meV per atom in nine of ten, but about one magnetic run in fifty ended in another state."}, "notes": ["A learned potential took the relaxation's first steps, and DFT finished it. No distortion of lower symmetry was looked for, except any that an order of spins or orbitals brings, so the crystal may be unstable against one.", "The hull is built from a list of measured and predicted phases of these elements, in the same method. Most of those were relaxed by a learned potential and then loosely by DFT, which in a few left the potential's cell as it was.", "In our tests the cohesive energies of 22 transition metals missed by 0.4 eV per atom on average, and a compound carries its elements' errors in proportion.", "The states at the Fermi level are averaged over about 0.1 eV.", "The formation energy is relative to fcc Ca, fcc Rh and hcp Zn."], "caution": "Some of these results are doubtful; see the notes after them.", "structure": {"cell": {"a": 4.156, "b": 10.234, "c": 7.064}, "sites": [["Ca", "4c", 0, 0.0629, 0.25], ["Rh", "4c", 0, 0.7792, 0.25], ["Zn", "8f", 0, 0.344, 0.0616]], "relaxed_in": "r²SCAN", "before_relaxation": {"source": "a calculated one from the Open Quantum Materials Database", "space_group": "Cmcm", "cell": {"a": 4.218, "b": 10.197, "c": 7.083}, "sites": [["Ca", "4c", 0, 0.0673, 0.25], ["Rh", "4c", 0, 0.782, 0.25], ["Zn", "8f", 0, 0.3503, 0.0599]]}}, "values": {"formation_energy_eV_per_atom": -0.443, "energy_above_hull_meV_per_atom": 44, "cohesive_energy_eV_per_atom": 3.06, "band_gap_eV": 0.0, "states_at_fermi_level_per_eV_per_atom": 0.38, "unenhanced_sommerfeld_coefficient_mJ_per_K2_per_mol_of_atoms": 0.91, "density_g_per_cm3": 6.05, "volume_Å3_per_atom": 18.78, "magnetic_order": "none", "dimensions_of_bonding": 3, "is_polar": false, "nearest_neighbours_Å": {"Rh–Zn": 2.54, "Ca–Rh": 2.9}, "neighbours": {"Ca": "3 Rh (1 at 2.90 and 2 at 3.04 Å), 10 Zn (6 at 3.17 and 4 at 3.33 Å) and 2 Ca at 3.76 Å", "Rh": "6 Zn (2 at 2.54 and 4 at 2.55 Å) and 3 Ca (1 at 2.90 and 2 at 3.04 Å)", "Zn": "3 Rh (1 at 2.54 and 2 at 2.55 Å), 4 Zn (1 at 2.66, 2 at 2.96 and 1 at 3.31 Å) and 5 Ca (3 at 3.17 and 2 at 3.33 Å)"}, "lowest_mixture_of_other_formulas": [{"formula": "CaRh2Zn3", "space_group": "P6/mmm", "share_of_atoms": 0.5, "formation_energy_eV_per_atom": -0.538, "structure_is_by_analogy": true}, {"formula": "Ca2RhZn3", "space_group": "P6_3/mmc", "share_of_atoms": 0.5, "formation_energy_eV_per_atom": -0.438, "structure_is_by_analogy": true}], "energy_above_that_mixture_meV_per_atom": 44}, "notes_on_the_results": {"notes": ["In a separate calculation of its elastic constants at 0 K, a strain lowered the structure's energy, so it came out mechanically unstable. These values are for it undistorted.", "Another structure of this formula, one from Alexandria in space group Pnma, lies 20 meV per atom below the crystal. That structure has a formation energy of −0.463 eV per atom and 18.8 Å³ per atom, and is listed with 32 atoms in its primitive cell. On its own mesh of k-points, that structure's gap is zero in r²SCAN.", "No lower state came from starting with parallel or opposed spins."]}, "run_times": {"relaxation_and_ground_state": ["The learned potential PET-MAD, first guess at the structure, which DFT may not use (8 atoms): 9 s on 4 vCPUs (Intel Xeon).", "r²SCAN single point, 8 runs (8 atoms): from 8 s (240 k-points, light settings) to 45 s (240 k-points, spin-polarised, light settings) on 4 vCPUs, summing to 3.1 min.", "r²SCAN single point, 4 runs (16 atoms, spin-polarised, light settings): from 9 s (120 k-points) to 32 s (150 k-points) on 16 vCPUs (Intel Xeon), summing to 70 s.", "r²SCAN relaxation, 2 runs (8 atoms): 16 s (240 k-points, 7 steps) and 16 s (576 k-points, 5 steps) on 16 vCPUs (Intel Xeon).", "r²SCAN single point with band energies (8 atoms, 288 k-points, bands at 244 k-points): 12 s on 16 vCPUs (Intel Xeon).", "Together these used 43 vCPU-minutes."]}}